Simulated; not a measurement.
{"formula": "Mg3TeO6", "space_group": "R3", "property": "elastic stiffness", "method": {"name": "r²SCAN, from the stresses under strains of about 1% with the atoms relaxed, at 0 K", "program": "dft", "known_error": "In our tests of r²SCAN on semiconductors and insulators without moments, the bulk modulus was typically 6% from the measured one (167 crystals), and the shear modulus 4%, mostly too high (57)."}, "notes": ["The constants are the independent ones, in Voigt's notation, with x along a and y in the plane of a and b.", "The first three moduli are a polycrystal's, as Hill's means of Reuss's and Voigt's bounds, and they give the sound speeds and the Debye temperature. The hydrostatic bulk modulus is a single crystal's, in the limit of zero pressure. The minimum conductivity is Cahill's estimate of what vibrations alone would carry in the same solid fully disordered, at high temperature, and isn't the crystal's.", "An elastically stable crystal can still have unstable vibrations.", "The values leave out spin–orbit coupling.", "The remaining notes are on the crystal's structure and ground state.", "The gap in r²SCAN is typically 20 to 30% too narrow, by our tests."], "caution": "The crystal's structure or ground state is in some doubt; see the notes after the results.", "structure": {"cell": {"a": 5.146, "c": 13.839}, "sites": [["Mg", "3a", 0, 0, 0], ["Mg", "3a", 0, 0, 0.2104], ["Mg", "3a", 0, 0, 0.4938], ["Te", "3a", 0, 0, 0.6991], ["O", "9b", 0.0352, 0.6983, 0.7698], ["O", "9b", 0.0451, 0.372, 0.2761]], "relaxed_in": "r²SCAN", "starting_structure": "a calculated one from the Open Quantum Materials Database"}, "values": {"bulk_modulus_GPa": 151, "shear_modulus_GPa": 87.7, "young_modulus_GPa": 220, "poisson_ratio": 0.26, "elastically_stable": true, "elastic_constants_GPa": {"C11": 287, "C12": 106, "C13": 79.0, "C33": 263, "C44": 81.8, "C14": 13.2, "C15": 0.2}, "density_g_per_cm3": 4.65, "hydrostatic_bulk_modulus_GPa": 151, "bulk_modulus_bounds_GPa": [151, 152], "shear_modulus_bounds_GPa": [86.5, 88.9], "universal_anisotropy_index": 0.14, "bulk_over_shear_modulus": 1.72, "young_moduli_along_x_y_z_GPa": [233, 233, 231], "linear_compressibilities_along_x_y_z_per_TPa": [2.02, 2.02, 2.59], "longitudinal_sound_speed_km_per_s": 7.59, "transverse_sound_speed_km_per_s": 4.34, "mean_sound_speed_km_per_s": 4.82, "debye_temperature_K": 654, "minimum_lattice_thermal_conductivity_W_per_m_K": 1.9}, "measured": ["Measured on Mg3TeO6 (R-3): Debye temperature 320 K.", "Measured on Mg3TeO6 (R-3): density 4.45 g/cm³ (single crystal, X-ray density, X-ray diffraction).", "Measured on Mg3TeO6 (rhombohedral Mg3TeO6 type, R-3): density 4.47 g/cm³ (X-ray density)."], "ground_state": {"method": "r²SCAN", "program": "dft", "energy_above_hull_meV_per_atom": 10, "magnetic_order": "none"}, "notes_on_the_results": {"notes": ["The remaining notes are on the crystal's structure and ground state.", "The crystal lies 10 meV per atom above another structure of this formula, one from the Materials Project in space group R-3."]}, "run_times": {"this_property": ["r²SCAN relaxation in a fixed cell for the elastic constants, 5 runs (10 atoms, 6×6×6 k-mesh): from 7 s (1 step) to 19 s (4 steps) on 16 vCPUs (AMD EPYC), summing to 75 s."]}}